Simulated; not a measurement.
{"material": "amorphous La₂O₃", "defect": "W in place of La", "method": "These results are calculated by density functional theory, in the hybrid HSE06 unless a key names another functional. The film is modelled by 6 periodic cells, with no surface, which were chosen from 9 for a low energy and a wide gap. First the learned potential PET-MAD-S 1.6 quenched them from the melt at about 400 K/ps, with springs to keep hot anions from pairing. r²SCAN then aged each by keeping whichever of over 100 local disturbances lowered it, and r²SCAN+rVV10 relaxed it to zero stress. Plain r²SCAN then relaxed its atoms once more. Each site is a random La atom of a cell. The film only relaxes about the defect, and isn't melted or annealed with it, so an impurity that was there during growth may be bonded otherwise. Our plane-wave PAW DFT code relaxed each charge at fixed volume and spin, first in r²SCAN (500 eV) from distorted starts and from the neighbouring charges' structures, and then in HSE06 (450 eV) from the best of those, at Γ. Spin–orbit coupling and zero-point motion are left out. Charged cells have Kumagai and Oba's correction, and vertical levels that of Gake et al., both in our own code, with the film's dielectric constants from perturbation theory in r²SCAN, at Γ in one to three of its cells.", "known_error": "In our tests, mostly on vacancies, H and main-group guests in oxides and nitrides, a site's thermodynamic level in HSE06 moved by 0.05 eV in VASP at the same structures (root mean square), by 0.2 in a cell four times as large, and by 0.2 with 60% more starts, which moved a mean of six sites by 0.1. Most hardly moved, and a few by 1 eV or more. Those starts moved HSE06's vertical levels by 0.4 eV, and formation energies in both HSE06 and r²SCAN by 0.2, apart from two sites in Si₃N₄. Where we compared them, HSE06's gaps of such cells lay from about 1.5 eV under measured ones (SiO₂ and AlN) to about 1 over (Nb₂O₅), so whether a level near an edge is in a real film's gap isn't settled.", "check_against_measurements": "In HSE06, eleven vertical levels in amorphous oxides were 0.9 eV from measured absorption, photoemission and detrapping energies (root mean square), which misses our bar of 0.6, though an absorption also has the attraction that these leave out. The error in a change was 1.2 eV, against 2.1 for predicting none. HSE06's thermodynamic levels in two silicate glasses failed against redox potentials in melts: under 80% of pairs were in order, and changes were worse than predicting none. A melt compensates each charge and these cells don't, and the errors follow the defect's charge, by about 1 eV for each unit.", "definitions": "A level is the Fermi level at which two relaxed charges are equal in energy, whatever barrier lies between them. A vertical level keeps the atoms of its first charge, and has no attraction between electron and hole. Each method's edges are its own highest filled and lowest empty levels of the same cell with nothing added. They can be tail states, and they and the film's own traps can lie on the miscoordinated atoms that a fast quench leaves. U is the level at which a charge gains an electron less that at which it loses one. It is given only at sites where every carrier is on or beside the defect, and the spin on the W changes in both steps with no bond between anions made or broken, so its mean needn't be the difference of the mean levels. A carrier counts as spread if under about half of it lies in a sphere of 15 atoms' volume. So small a cell can't hold a shallow, hydrogen-like state. A state with no unpaired electron is spin-restricted. Each method has its own state of each charge, which is the lowest that it found, except that one with a spread carrier has to be 0.7 eV lower to count, and one with a carrier trapped elsewhere 0.5 eV. Charges that weren't tried can be lower, as the film itself can trap further carriers. A bond is any contact within 0.45 Å of the covalent radii's sum that no third atom bridges at over 80°. Formation energies have the Fermi level at the method's own valence edge, and exchange atoms with bcc W and double hcp La. They leave out what the glass itself gained, where undoing the defect shows a gain. If the W held all the change, its formal valence would be the charge plus 3. An atom's spin or share is that in its Voronoi cell.", "charges_tried": ["+3", "+2", "+1", "0", "−1"], "site": "4 of 6", "caution": "Some of these results are doubtful; see the notes after them.", "place_angstrom": [11.74, 10.65, 10.45], "bonds_of_the_La_that_was_there_in_r2scan": "O at 2.38, O at 2.41, O at 2.42, O at 2.44, O at 2.47, O at 2.52 Å", "the_host_cells_atoms_by_number_of_bonds_in_r2scan": {"La": {"5": 1, "6": 29, "7": 12}, "O": {"3": 2, "4": 48, "5": 13}}, "structure_before_relaxing_made_from_the_r2scan_host": {"lattice_angstrom": [[11.757, 0.444, 0.135], [0.454, 12.668, -0.64], [0.139, -0.635, 12.331]], "positions_angstrom": {"La1": [8.71, 5.43, 1.19], "La2": [9.55, 11.95, 7.87], "La3": [7.86, 2.36, 2.75], "La4": [1.95, 3.36, 6.98], "La5": [11.93, 8.4, 2.04], "La6": [4.25, 1.99, 0.21], "La7": [7.84, 1.66, 11.31], "La8": [10.74, 0.7, 5.07], "La9": [5.92, 7.7, 11.26], "La10": [7.96, 8.59, 8.49], "La11": [1.58, 0.22, 9.69], "La12": [5.89, 8.88, 5.01], "La13": [4.77, 3.44, 4.09], "La14": [8.48, 4.96, 9.33], "La15": [11.64, 6.86, 7.69], "La16": [9.58, 9.23, 5.08], "La17": [0.75, 4.05, 10.49], "La18": [1.77, 1.39, 3.23], "La19": [6.97, 2.6, 7.31], "La20": [8.02, 5.66, 5.15], "La21": [7.64, 12.29, 4.85], "La22": [10.27, 7.35, 11.23], "La23": [2.16, 4.77, 1.53], "La24": [5.25, -0.96, 9.1], "La25": [5.3, 6.48, 2.18], "La26": [1.14, 10.42, 6.13], "La27": [3.4, 10.69, 11.77], "La28": [4.45, 4.34, 10.56], "La29": [5.99, 12.09, 1.92], "La30": [3.02, 10.23, 2.89], "La31": [3.41, 8.79, 8.27], "La32": [8.03, 10.83, 11.3], "La33": [2.44, 7.03, 4.78], "La34": [10.4, 11.67, 1.53], "La35": [8.1, 8.89, 1.88], "La36": [10.56, 2.59, 7.92], "La37": [-0.41, 4.47, 4.18], "La38": [3.42, 0.09, 6.18], "La39": [2.16, 7.85, -0.99], "La40": [11.33, 1.46, 12.9], "La41": [5.42, 6.02, 7.64], "O42": [1.22, 5.28, 5.9], "O43": [2.26, 9.37, 10.19], "O44": [12.27, 3.6, 2.28], "O45": [11.42, 0.79, 2.72], "O46": [8.13, 8.54, 11.21], "O47": [9.83, 7.42, 1.35], "O48": [8.14, 11.16, 1.25], "O49": [3.04, 2.19, 5.17], "O50": [7.15, 7.37, 3.6], "O51": [9.23, 4.46, 3.45], "O52": [9.61, 6.99, 8.87], "O53": [2.68, 3.68, -0.59], "O54": [0.21, 11.49, 8.22], "O55": [11.57, 2.82, 5.55], "O56": [4.14, 5.89, 12.44], "O57": [7.67, 10.12, 3.98], "O58": [8.8, 4.18, 7.06], "O59": [11.78, 2.26, 10.63], "O60": [3.45, 11.12, 7.32], "O61": [9.78, 4.99, 11.3], "O62": [6.14, 4.03, 8.84], "O63": [3.19, -0.22, 2.12], "O64": [0.87, 6.11, 3.08], "O65": [4.05, 6.95, 9.64], "O66": [11.14, 9.86, 0.01], "O67": [1.39, 9.01, 4.0], "O68": [4.2, 7.62, 6.37], "O69": [7.09, 7.39, 6.56], "O70": [13.69, 14.31, 7.12], "O71": [5.5, 10.52, 0.1], "O72": [5.76, 9.51, 9.17], "O73": [6.49, 4.34, 2.66], "O74": [6.12, 1.35, 4.09], "O75": [7.22, -0.28, 10.12], "O76": [0.99, 5.61, 12.44], "O77": [6.4, 1.03, 0.96], "O78": [5.87, 2.76, 11.55], "O79": [8.88, 1.02, 6.71], "O80": [3.78, -0.25, 10.81], "O81": [12.29, 7.08, 9.96], "O82": [5.61, 0.5, 7.2], "O83": [6.84, 6.63, 9.42], "O84": [1.34, 8.31, 6.98], "O85": [6.98, 7.05, 0.62], "O86": [3.42, 2.74, 2.22], "O87": [8.81, 0.43, 3.86], "O88": [9.71, -0.54, 12.38], "O89": [10.12, 6.95, 5.48], "O90": [10.69, 11.2, 5.74], "O91": [6.01, 4.39, 5.95], "O92": [0.95, -0.69, 11.87], "O93": [3.63, 5.39, 3.43], "O94": [8.66, 2.35, 9.26], "O95": [4.29, 8.31, 3.43], "O96": [7.96, 10.53, 6.83], "O97": [9.0, 3.03, 0.78], "O98": [5.02, 11.23, 4.12], "O99": [2.27, 9.46, 0.83], "O100": [10.22, 9.7, 2.94], "O101": [9.67, 10.15, 9.38], "O102": [11.62, 4.51, 8.41], "O103": [2.73, 4.11, 9.02], "O104": [1.92, 11.98, 4.32], "W105": [11.74, 10.65, 10.45]}}, "gap_in_hse06_ev": 4.81, "gap_in_r2scan_ev": 3.78, "levels": [{"charges": "+3/+2", "above_valence_edge_in_hse06_ev": 3.35, "below_conduction_edge_in_hse06_ev": 1.47, "above_valence_edge_in_r2scan_ev": 2.71}, {"charges": "+2/+1", "above_valence_edge_in_hse06_ev": 3.69, "below_conduction_edge_in_hse06_ev": 1.12, "above_valence_edge_in_r2scan_ev": 2.95}, {"charges": "+1/0", "above_valence_edge_in_hse06_ev": 4.14, "below_conduction_edge_in_hse06_ev": 0.68, "above_valence_edge_in_r2scan_ev": 3.44}, {"charges": "0/−1", "above_valence_edge_in_hse06_ev": 3.61, "below_conduction_edge_in_hse06_ev": 1.2, "above_valence_edge_in_r2scan_ev": 2.85}, {"charges": "+1/−1", "above_valence_edge_in_hse06_ev": 3.87, "below_conduction_edge_in_hse06_ev": 0.94, "above_valence_edge_in_r2scan_ev": 3.14}], "vertical_levels": [{"from_charge": "+3", "to_charge": "+2", "above_valence_edge_in_hse06_ev": 4.5, "below_conduction_edge_in_hse06_ev": 0.31}, {"from_charge": "+2", "to_charge": "+3", "above_valence_edge_in_hse06_ev": 2.16, "below_conduction_edge_in_hse06_ev": 2.65}, {"from_charge": "+1", "to_charge": "+2", "above_valence_edge_in_hse06_ev": 0.71, "below_conduction_edge_in_hse06_ev": 4.1}, {"from_charge": "+1", "to_charge": "0", "above_valence_edge_in_hse06_ev": 4.64, "below_conduction_edge_in_hse06_ev": 0.18}, {"from_charge": "0", "to_charge": "+1", "above_valence_edge_in_hse06_ev": 2.85, "below_conduction_edge_in_hse06_ev": 1.96}, {"from_charge": "−1", "to_charge": "0", "above_valence_edge_in_hse06_ev": 3.3, "below_conduction_edge_in_hse06_ev": 1.51}], "u_by_charge_in_hse06_ev": {"+2": 0.34, "+1": 0.45, "0": -0.52}, "states_in_hse06": [{"charge": "+3", "unpaired_electrons": 0, "lowest_of_the_charges_tried_at_fermi_levels": "below 3.35 eV", "correction_included_in_hse06_ev": 0.29, "bonds_of_the_added_W": "O at 1.78, O at 1.84, O at 1.84, O at 1.88, O at 1.93 Å", "other_minima": [{"uncorrected_energy_over_this_in_hse06_ev": 0.09, "unpaired_electrons": 0}], "unpaired_electrons_tried_in_either_method": [0], "starts": {"HSE06": 2, "r²SCAN": 14}, "largest_force_ev_per_angstrom": 0.03, "relaxed_positions_of_atoms_that_moved_over_0.15_angstrom": {"La1": [8.76, 5.59, 1.17], "La2": [9.44, 11.72, 7.68], "La3": [8.15, 2.58, 2.97], "La4": [1.69, 3.11, 6.86], "La5": [11.98, 8.27, 1.97], "La6": [4.03, 1.55, 0.31], "La7": [7.75, 1.57, 11.49], "La8": [11.06, 0.81, 5.67], "La9": [5.75, 7.76, 11.58], "La10": [7.59, 8.59, 8.29], "La11": [1.55, 0.45, 9.56], "La12": [6.05, 9.12, 4.84], "La14": [8.03, 5.25, 9.55], "La15": [11.39, 6.68, 7.68], "La16": [10.16, 9.12, 5.22], "La17": [0.2, 4.24, 10.68], "La19": [6.84, 2.82, 7.46], "La20": [7.92, 5.78, 5.3], "La21": [7.96, 12.48, 4.77], "La22": [10.1, 7.85, 11.04], "La23": [2.28, 4.72, 1.46], "La24": [5.25, -0.06, 9.37], "La26": [1.29, 10.09, 6.4], "La27": [2.46, 10.65, 12.08], "La28": [4.03, 3.5, 10.1], "La29": [5.9, 12.02, 2.08], "La30": [2.85, 10.24, 3.15], "La31": [4.04, 9.47, 8.74], "La32": [7.86, 10.74, 11.28], "La34": [10.8, 11.64, 1.78], "La35": [8.2, 9.05, 1.85], "La36": [10.22, 2.7, 8.52], "La38": [3.55, 0.09, 6.33], "La39": [2.28, 7.42, -1.46], "La40": [11.39, 1.67, 12.87], "La41": [4.78, 6.1, 7.56], "O43": [3.53, 8.86, 10.95], "O45": [11.99, 0.65, 2.01], "O46": [7.83, 8.41, 10.71], "O47": [9.94, 7.56, 1.11], "O48": [9.37, 10.51, 0.35], "O49": [3.17, 2.07, 5.21], "O50": [7.24, 7.55, 3.61], "O51": [9.2, 4.56, 3.57], "O52": [9.3, 7.07, 8.81], "O53": [2.38, 3.33, -0.6], "O54": [-0.03, 11.31, 8.55], "O55": [12.04, 2.91, 5.13], "O57": [7.42, 10.66, 3.45], "O58": [8.6, 4.37, 7.38], "O59": [11.44, 2.34, 10.58], "O60": [3.18, 11.38, 7.51], "O61": [9.7, 5.18, 11.22], "O62": [5.87, 4.41, 8.87], "O63": [3.2, -0.39, 2.05], "O65": [3.03, 5.33, 9.16], "O66": [11.95, 10.49, -1.18], "O67": [1.39, 8.89, 4.33], "O68": [3.43, 8.11, 6.9], "O69": [6.61, 7.39, 6.51], "O70": [12.62, 14.24, 7.03], "O71": [6.32, 10.22, 0.64], "O72": [6.11, 10.33, 8.99], "O74": [6.39, 1.33, 4.04], "O75": [7.51, -0.19, 10.05], "O76": [1.18, 5.62, 12.44], "O77": [6.29, 0.64, 0.79], "O78": [5.48, 1.78, 10.91], "O79": [8.98, 1.13, 7.05], "O80": [3.37, -0.55, 11.03], "O81": [12.0, 6.96, 10.02], "O82": [5.9, 0.48, 7.15], "O83": [5.56, 7.48, 9.2], "O84": [-0.1, 8.41, 6.85], "O87": [9.3, 0.59, 3.92], "O88": [9.74, -0.33, 12.07], "O89": [10.07, 6.75, 5.51], "O90": [10.93, 11.35, 5.82], "O92": [0.53, -0.72, 11.43], "O94": [8.18, 2.88, 9.67], "O96": [8.29, 10.14, 6.44], "O98": [4.81, 11.2, 4.22], "O99": [1.28, 9.91, 1.38], "O101": [9.82, 10.28, 9.7], "O102": [11.75, 4.42, 8.5], "O103": [3.27, 1.84, 8.55], "O104": [1.92, 11.97, 4.48], "W105": [11.27, 11.26, 10.4]}}, {"charge": "+2", "unpaired_electrons": 1, "carriers": "on or beside the defect", "lowest_of_the_charges_tried_at_fermi_levels": "above 3.35 eV and below 3.69 eV", "correction_included_in_hse06_ev": 0.06, "bonds_of_the_added_W": "O at 1.82, O at 1.86, O at 1.91, O at 2.00, O at 2.00 Å", "atoms_with_most_spin": [{"atom": "W105", "spin": 0.66}], "other_minima": [{"uncorrected_energy_over_this_in_hse06_ev": 0.32, "unpaired_electrons": 1}], "unpaired_electrons_tried_in_either_method": [1], "starts": {"HSE06": 3, "r²SCAN": 20}, "largest_force_ev_per_angstrom": 0.032, "relaxed_positions_of_atoms_that_moved_over_0.15_angstrom": {"La1": [8.77, 5.57, 1.16], "La2": [9.55, 11.66, 7.75], "La3": [8.15, 2.55, 2.98], "La4": [1.68, 3.08, 6.87], "La5": [11.97, 8.25, 1.95], "La6": [4.02, 1.51, 0.29], "La7": [7.76, 1.53, 11.47], "La8": [11.06, 0.79, 5.67], "La9": [5.74, 7.73, 11.59], "La10": [7.61, 8.59, 8.31], "La11": [1.53, 0.39, 9.56], "La12": [6.07, 9.11, 4.83], "La14": [8.04, 5.24, 9.57], "La15": [11.38, 6.63, 7.66], "La16": [10.14, 9.1, 5.22], "La17": [0.19, 4.22, 10.68], "La19": [6.85, 2.81, 7.48], "La20": [7.92, 5.76, 5.29], "La21": [7.96, 12.46, 4.82], "La22": [10.15, 7.93, 10.97], "La23": [2.29, 4.7, 1.45], "La24": [5.25, -0.09, 9.36], "La26": [1.29, 10.06, 6.45], "La27": [2.42, 10.62, 12.07], "La28": [4.02, 3.46, 10.08], "La29": [5.91, 12.0, 2.07], "La30": [2.85, 10.23, 3.16], "La31": [4.05, 9.47, 8.76], "La32": [7.87, 10.72, 11.24], "La33": [2.5, 6.89, 4.78], "La34": [10.79, 11.63, 1.82], "La35": [8.21, 9.03, 1.82], "La36": [10.21, 2.67, 8.52], "La38": [3.55, 0.08, 6.32], "La39": [2.26, 7.42, -1.48], "La40": [11.36, 1.62, 12.86], "La41": [4.79, 6.1, 7.57], "O43": [3.54, 8.83, 10.97], "O45": [11.95, 0.64, 2.07], "O46": [7.83, 8.34, 10.74], "O47": [9.95, 7.55, 1.06], "O48": [9.41, 10.52, 0.34], "O49": [3.16, 2.06, 5.21], "O50": [7.25, 7.54, 3.6], "O51": [9.2, 4.53, 3.58], "O52": [9.31, 7.04, 8.8], "O53": [2.42, 3.31, -0.59], "O54": [0.08, 11.26, 8.54], "O55": [12.03, 2.89, 5.12], "O57": [7.45, 10.64, 3.45], "O58": [8.6, 4.35, 7.37], "O59": [11.44, 2.32, 10.57], "O60": [3.22, 11.35, 7.5], "O62": [5.88, 4.41, 8.88], "O63": [3.19, -0.41, 2.05], "O65": [3.04, 5.32, 9.16], "O66": [11.99, 10.37, -1.31], "O67": [1.41, 8.88, 4.35], "O68": [3.41, 8.09, 6.94], "O69": [6.62, 7.4, 6.5], "O70": [12.61, 14.22, 7.02], "O71": [6.34, 10.2, 0.65], "O72": [6.13, 10.31, 9.05], "O74": [6.38, 1.3, 4.05], "O75": [7.5, -0.2, 10.01], "O76": [1.19, 5.6, 12.42], "O77": [6.29, 0.62, 0.78], "O78": [5.48, 1.75, 10.89], "O79": [8.99, 1.09, 7.06], "O80": [3.39, -0.6, 11.0], "O81": [12.0, 6.89, 9.99], "O82": [5.87, 0.49, 7.13], "O83": [5.56, 7.47, 9.2], "O84": [-0.12, 8.38, 6.84], "O87": [9.28, 0.57, 3.94], "O88": [9.69, -0.28, 11.98], "O89": [10.07, 6.72, 5.5], "O90": [10.95, 11.32, 5.8], "O92": [0.57, -0.69, 11.48], "O94": [8.16, 2.86, 9.66], "O96": [8.3, 10.14, 6.45], "O98": [4.82, 11.18, 4.21], "O99": [1.26, 9.9, 1.4], "O101": [9.74, 10.16, 9.7], "O102": [11.74, 4.39, 8.49], "O103": [3.25, 1.84, 8.53], "W105": [11.27, 11.22, 10.44]}}, {"charge": "+1", "unpaired_electrons": 0, "carriers": "on or beside the defect", "lowest_of_the_charges_tried_at_fermi_levels": "above 3.69 eV and below 3.87 eV", "correction_included_in_hse06_ev": 0.02, "bonds_of_the_added_W": "O at 1.85, O at 1.87, O at 1.87, O at 1.88 Å", "other_minima": [{"uncorrected_energy_over_this_in_hse06_ev": 0.13, "unpaired_electrons": 0}, {"uncorrected_energy_over_this_in_hse06_ev": 0.19, "unpaired_electrons": 2}, {"uncorrected_energy_over_this_in_hse06_ev": 0.23, "unpaired_electrons": 0}, {"uncorrected_energy_over_this_in_hse06_ev": 0.47, "unpaired_electrons": 2, "carriers": "some trapped elsewhere in the film"}], "unpaired_electrons_tried_in_either_method": [0, 2], "starts": {"HSE06": 5, "r²SCAN": 30}, "largest_force_ev_per_angstrom": 0.008, "relaxed_positions_of_atoms_that_moved_over_0.15_angstrom": {"La1": [8.78, 5.67, 1.22], "La2": [9.65, 11.82, 7.74], "La3": [8.14, 2.49, 2.78], "La4": [1.65, 3.06, 6.78], "La6": [3.92, 1.54, 0.23], "La7": [7.63, 1.71, 11.49], "La8": [11.02, 0.85, 5.61], "La9": [5.79, 7.83, 11.67], "La10": [7.69, 8.72, 8.49], "La11": [1.45, 0.36, 9.45], "La12": [6.03, 8.99, 5.03], "La14": [7.95, 5.27, 9.56], "La15": [11.4, 6.71, 7.65], "La16": [9.98, 9.16, 5.17], "La17": [0.23, 4.2, 10.69], "La19": [6.84, 2.78, 7.39], "La20": [7.93, 5.73, 5.3], "La21": [7.9, 12.44, 4.78], "La22": [10.14, 7.68, 11.08], "La24": [5.28, -0.17, 9.36], "La26": [1.29, 10.15, 6.03], "La27": [2.51, 10.59, 12.06], "La28": [3.94, 3.47, 9.98], "La30": [3.23, 10.05, 2.91], "La31": [3.74, 9.52, 8.56], "La32": [8.37, 11.09, 11.42], "La34": [10.54, 11.87, 1.77], "La35": [8.1, 9.05, 2.02], "La36": [10.17, 2.78, 8.49], "La38": [3.58, 0.06, 6.2], "La39": [2.31, 7.48, -1.26], "La40": [11.2, 1.56, 12.83], "La41": [4.97, 6.12, 7.66], "O43": [3.65, 8.86, 10.79], "O44": [12.18, 3.6, 2.16], "O45": [12.04, 0.51, 1.97], "O46": [7.91, 8.84, 11.11], "O47": [9.89, 7.74, 1.1], "O48": [8.27, 11.27, 1.34], "O49": [3.16, 2.06, 5.15], "O52": [9.3, 7.07, 8.91], "O53": [2.3, 3.44, -0.67], "O54": [0.29, 10.97, 8.32], "O55": [12.04, 2.88, 5.08], "O56": [4.13, 6.0, 12.54], "O57": [7.76, 10.27, 4.08], "O58": [8.59, 4.38, 7.38], "O59": [11.38, 2.26, 10.54], "O60": [3.11, 11.4, 7.31], "O61": [9.74, 5.24, 11.21], "O62": [5.84, 4.23, 8.81], "O63": [3.27, -0.34, 1.89], "O65": [3.21, 5.54, 9.27], "O66": [11.21, 10.59, -0.52], "O67": [1.57, 8.89, 3.98], "O68": [3.66, 8.03, 6.79], "O69": [6.8, 7.42, 6.62], "O70": [12.48, 14.21, 7.0], "O71": [5.7, 9.71, 1.38], "O72": [5.83, 10.21, 8.59], "O74": [6.37, 1.29, 3.97], "O75": [7.55, -0.23, 10.08], "O77": [6.05, 0.57, 0.58], "O78": [5.39, 1.79, 10.83], "O79": [8.94, 1.14, 7.02], "O80": [3.26, -0.58, 10.88], "O81": [12.06, 6.96, 10.01], "O82": [5.86, 0.48, 7.16], "O83": [6.21, 7.04, 9.42], "O84": [0.13, 8.26, 6.45], "O87": [9.27, 0.71, 4.01], "O88": [9.33, 0.14, 13.13], "O89": [10.03, 6.72, 5.49], "O90": [10.91, 11.35, 5.7], "O92": [0.36, -0.9, 11.36], "O94": [8.15, 2.82, 9.64], "O95": [4.33, 8.15, 3.73], "O96": [8.51, 10.2, 6.78], "O97": [8.95, 3.44, 0.7], "O99": [1.95, 9.38, 1.01], "O100": [10.38, 9.77, 2.93], "O101": [10.0, 10.06, 9.52], "O102": [11.79, 4.43, 8.48], "O103": [3.1, 1.85, 8.46], "W105": [11.57, 10.82, 10.17]}}, {"charge": "0", "unpaired_electrons": 3, "carriers": "on or beside the defect", "bonds_of_the_added_W": "O at 1.96, O at 2.05, O at 2.06, O at 2.11, O at 2.15 Å", "atoms_with_most_spin": [{"atom": "W105", "spin": 2.0}, {"atom": "O66", "spin": 0.19, "from_the_added_atom_angstrom": 2.1, "bonds": "W at 2.11, La at 2.50, La at 2.56, La at 2.81, La at 2.89 Å"}, {"atom": "O101", "spin": 0.14, "from_the_added_atom_angstrom": 2.1, "bonds": "W at 2.15, La at 2.41, La at 2.46, La at 2.48, La at 2.86 Å"}, {"atom": "O88", "spin": 0.14, "from_the_added_atom_angstrom": 2.1, "bonds": "W at 2.05, La at 2.49, La at 2.52, La at 2.59, La at 3.08 Å"}], "other_minima": [{"uncorrected_energy_over_this_in_hse06_ev": 0.3, "unpaired_electrons": 3}], "unpaired_electrons_tried_in_either_method": [1, 3], "starts": {"HSE06": 3, "r²SCAN": 19}, "largest_force_ev_per_angstrom": 0.035, "relaxed_positions_of_atoms_that_moved_over_0.15_angstrom": {"La1": [8.6, 5.57, 1.31], "La2": [9.87, 11.54, 7.86], "La3": [8.3, 2.68, 3.37], "La4": [1.66, 3.12, 6.92], "La5": [11.95, 8.34, 1.79], "La6": [3.98, 1.36, 0.24], "La7": [8.43, 2.01, 11.16], "La8": [11.25, 0.6, 5.66], "La9": [5.68, 7.99, 11.75], "La10": [7.69, 8.64, 8.39], "La11": [1.48, 0.37, 9.52], "La12": [6.21, 9.2, 4.94], "La13": [4.77, 3.43, 3.93], "La14": [7.49, 5.39, 10.12], "La15": [11.22, 6.64, 7.66], "La16": [10.11, 9.2, 5.16], "La17": [-0.17, 4.02, 10.62], "La19": [6.43, 3.05, 7.31], "La20": [7.78, 5.8, 5.14], "La21": [7.98, 12.55, 4.95], "La22": [10.16, 7.98, 11.03], "La23": [2.12, 4.71, 1.26], "La24": [5.56, 0.12, 9.46], "La25": [5.37, 6.67, 2.34], "La26": [1.4, 9.77, 6.68], "La27": [2.31, 10.46, 12.3], "La28": [3.84, 3.55, 10.19], "La29": [6.04, 11.91, 2.1], "La30": [3.08, 10.13, 3.28], "La31": [4.11, 9.86, 8.98], "La32": [8.11, 11.08, 11.25], "La33": [2.46, 6.77, 4.66], "La34": [10.46, 11.84, 1.72], "La35": [8.15, 9.13, 1.86], "La36": [9.93, 2.77, 7.92], "La38": [3.55, 0.16, 6.37], "La39": [2.11, 7.32, -1.6], "La41": [4.68, 6.32, 7.68], "O43": [3.48, 8.82, 10.95], "O45": [11.97, 0.53, 2.19], "O46": [7.84, 8.7, 11.46], "O47": [9.74, 7.63, 0.93], "O48": [8.26, 11.38, 1.22], "O50": [7.27, 7.56, 3.51], "O51": [9.29, 4.83, 3.44], "O52": [9.01, 6.82, 9.1], "O53": [1.59, 3.24, -0.89], "O54": [0.36, 11.03, 8.61], "O55": [11.96, 2.89, 5.19], "O56": [3.69, 5.27, 11.94], "O57": [7.76, 10.52, 3.85], "O58": [8.29, 3.6, 6.08], "O59": [10.63, 2.16, 10.49], "O60": [3.16, 11.41, 7.42], "O61": [9.28, 4.55, 11.43], "O62": [5.64, 4.53, 8.91], "O63": [3.21, -0.4, 2.03], "O65": [2.86, 5.28, 9.0], "O66": [11.38, 10.38, -0.17], "O67": [1.53, 8.84, 4.48], "O68": [3.24, 8.28, 7.4], "O69": [6.63, 7.52, 6.59], "O70": [12.57, 14.23, 7.02], "O71": [5.71, 9.56, 1.55], "O72": [6.33, 10.44, 9.19], "O73": [6.58, 4.69, 3.0], "O74": [6.37, 1.43, 4.02], "O75": [7.82, 0.06, 10.04], "O76": [0.87, 5.56, 12.32], "O77": [5.8, 0.21, 0.63], "O78": [5.45, 1.9, 10.93], "O79": [9.13, 0.75, 7.09], "O80": [3.49, -0.61, 10.74], "O81": [11.84, 6.84, 9.95], "O82": [5.85, 0.67, 7.18], "O83": [5.87, 7.4, 9.43], "O84": [-0.37, 8.37, 6.98], "O85": [6.69, 6.68, 0.27], "O87": [9.33, 0.69, 4.11], "O88": [9.82, -0.43, 12.44], "O89": [9.89, 6.76, 5.62], "O90": [11.15, 11.18, 5.8], "O91": [5.4, 4.69, 5.97], "O92": [0.7, -0.64, 11.58], "O93": [3.64, 5.38, 3.11], "O94": [8.04, 3.24, 9.14], "O95": [4.34, 8.14, 3.95], "O96": [8.4, 10.15, 6.61], "O97": [8.97, 3.02, 1.13], "O98": [5.01, 11.22, 4.35], "O99": [2.01, 9.33, 1.41], "O100": [10.39, 9.72, 2.83], "O101": [9.79, 10.01, 9.78], "O102": [11.54, 4.35, 8.42], "O103": [3.17, 1.89, 8.47], "O104": [2.15, 12.11, 4.32], "W105": [11.45, 11.12, 10.56]}}, {"charge": "−1", "unpaired_electrons": 0, "carriers": "on or beside the defect", "lowest_of_the_charges_tried_at_fermi_levels": "above 3.87 eV", "correction_included_in_hse06_ev": 0.1, "bonds_of_the_added_W": "O at 1.87, O at 1.90, O at 2.07, O at 2.15 Å", "unpaired_electrons_tried_in_either_method": [0, 2, 4], "starts": {"HSE06": 1, "r²SCAN": 20}, "largest_force_ev_per_angstrom": 0.043, "relaxed_positions_of_atoms_that_moved_over_0.15_angstrom": {"La1": [8.76, 5.63, 1.23], "La2": [9.85, 11.76, 7.83], "La3": [8.12, 2.39, 2.73], "La4": [1.66, 3.07, 6.76], "La6": [3.96, 1.56, 0.22], "La7": [7.62, 1.62, 11.47], "La8": [11.02, 0.89, 5.61], "La9": [5.82, 7.85, 11.67], "La10": [7.75, 8.74, 8.51], "La11": [1.43, 0.28, 9.39], "La12": [6.04, 8.99, 5.08], "La14": [7.99, 5.25, 9.57], "La15": [11.42, 6.73, 7.65], "La16": [9.97, 9.13, 5.18], "La17": [0.25, 4.22, 10.68], "La19": [6.88, 2.76, 7.4], "La21": [8.0, 12.4, 4.85], "La22": [10.18, 7.73, 11.1], "La24": [5.31, -0.28, 9.32], "La26": [1.29, 10.21, 5.98], "La27": [2.5, 10.62, 11.97], "La28": [3.95, 3.42, 9.92], "La30": [3.3, 10.03, 2.81], "La31": [3.66, 9.51, 8.51], "La32": [8.68, 11.04, 11.46], "La34": [10.62, 11.82, 1.8], "La35": [8.12, 9.06, 2.03], "La36": [10.19, 2.78, 8.51], "La38": [3.64, 0.08, 6.15], "La39": [2.34, 7.5, -1.25], "La40": [11.2, 1.54, 12.82], "La41": [5.03, 6.12, 7.68], "O43": [3.71, 8.86, 10.74], "O44": [12.2, 3.61, 2.12], "O45": [12.09, 0.51, 1.95], "O46": [7.93, 8.85, 11.13], "O47": [9.89, 7.7, 1.12], "O48": [8.25, 11.31, 1.44], "O49": [3.17, 2.09, 5.13], "O52": [9.32, 7.03, 8.9], "O53": [2.42, 3.48, -0.64], "O54": [0.47, 10.99, 8.15], "O55": [12.06, 2.89, 5.04], "O56": [4.14, 6.06, 12.59], "O57": [7.78, 10.24, 4.13], "O58": [8.61, 4.35, 7.36], "O59": [11.44, 2.3, 10.54], "O60": [3.23, 11.43, 7.24], "O61": [9.78, 5.22, 11.21], "O62": [5.87, 4.21, 8.81], "O63": [3.32, -0.33, 1.82], "O65": [3.26, 5.53, 9.28], "O66": [10.72, 10.64, -0.33], "O67": [1.61, 8.91, 3.87], "O68": [3.69, 7.98, 6.78], "O69": [6.84, 7.39, 6.62], "O70": [12.49, 14.27, 6.97], "O71": [5.69, 9.71, 1.39], "O72": [5.77, 10.1, 8.44], "O74": [6.38, 1.27, 4.04], "O75": [7.54, -0.37, 10.12], "O77": [6.15, 0.86, 0.76], "O78": [5.4, 1.72, 10.74], "O79": [8.99, 1.13, 7.07], "O80": [3.3, -0.61, 10.85], "O81": [12.1, 6.97, 10.01], "O82": [5.88, 0.46, 7.16], "O83": [6.28, 6.99, 9.45], "O84": [0.24, 8.22, 6.34], "O87": [9.27, 0.73, 4.05], "O88": [9.37, 0.21, 13.34], "O89": [10.04, 6.69, 5.49], "O90": [10.9, 11.34, 5.62], "O92": [0.35, -0.85, 11.34], "O94": [8.15, 2.78, 9.62], "O95": [4.35, 8.16, 3.75], "O96": [8.57, 10.18, 6.81], "O97": [8.9, 3.43, 0.64], "O99": [1.91, 9.4, 0.91], "O100": [10.36, 9.72, 2.96], "O101": [10.09, 9.84, 9.44], "O102": [11.8, 4.47, 8.47], "O103": [3.07, 1.87, 8.4], "W105": [11.53, 10.86, 10.15]}}], "notes_on_the_results": {"caution": ["This cell began to crystallise in the search, at one charge or more, by the strength of its Bragg reflections. So its levels and bonds needn't be an amorphous film's, and its searched states are given no formation energy."]}}